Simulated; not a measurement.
{"formula": "TiSi2", "space_group": "Fddd", "property": "the elastic constants, and the bulk, shear and Young's moduli, in a hybrid", "method": {"name": "small strains in a hybrid, starting from the crystal as relaxed in r²SCANh", "program": "dft", "run_in": "r²SCANh", "as_run": ["There are no elastic constants in r²SCANh. No k-mesh that a hybrid can take was found to suit all the strained cells."], "in_general": "The crystal is strained slightly along each independent direction, in the hybrid that relaxed it and its own magnetic order. Each cell's atoms are relaxed on a coarse k-mesh, and r²SCAN's change of stress on a fine one corrects for that, except in a magnetic or correlated insulator, or where a strain nearly closes r²SCAN's gap. The moduli are Hill's means at 0 K. The DFT code relaxes the crystal and each strained cell's atoms, and gives the stresses. Our own scripts combine them and fit the constants."}, "values": {"bulk_modulus_in_GPa": null, "shear_modulus_in_GPa": null, "Young's_modulus_in_GPa": null}, "structure": {"origin_choice": 2, "cell": {"a": 4.773, "b": 8.214, "c": 8.48}, "sites": [["Ti", "8a", 0.125, 0.125, 0.125], ["Si", "16f", 0.125, 0.4618, 0.125]], "relaxed_in": "r²SCANh", "starting_structure": "a measured one from the Crystallography Open Database"}, "notes_on_the_results": {"notes": ["There are no elastic constants in r²SCANh. No k-mesh that a hybrid can take was found to suit all the strained cells."]}, "run_times": {"this_calculation": ["r²SCAN relaxation in a fixed cell for the elastic constants, 7 runs (6 atoms, 14×14×14 k-mesh): from 22 s to 84 s (both of those: 4 steps) on 16 vCPUs, summing to 5.7 min."]}}